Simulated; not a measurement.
{"material": "amorphous SiO₂/largely crystalline HfO₂ with an oxide layer of 75% Ba and 25% V", "family": "dipole layers between amorphous silica and largely crystalline hafnia", "design": {"dopant": "V", "codopant": "Ba", "share": 75}, "added_cations_1e14_per_cm2": {"Ba": 5.44, "V": 1.81}, "method": "Learned potentials made this structure. NEP89 quenched the two films, and PET-MAD relaxed them, and then, with every mass set to 25 u, melted the middle of the stack at 5000 K, held it at 3200 K for 4.5 ps, cooled it to 1400 K in 9 ps and then to 100 K, and relaxed it. r²SCAN at 500 eV (PAW, Γ point, dipole correction) then relaxed it for up to 12 steps, towards 0.12 eV/Å. Atoms tagged 0 stayed where the potentials put them, and those tagged 2 moved as one body. The undoped stacks' and crystalline oxides' values were calculated beforehand in the DFT code, with the same PAW files. A threshold shift is the vacuum step of a blank, which is the same stack with a layer of HfO₂, less this stack's.", "check_against_measurements": "This method missed its check: for six elements, differences between mean shifts were 0.32 V off, where 0.25 was allowed and predicting no change gives 0.44. That supports a large change's direction, and not its size. The other quantities are unchecked. No measured shift was compared for Ba. No measured shift was compared for V.", "limits": "There is no silicon channel, gate metal or fixed charge, and the layer was put at the interface by hand. The potentials have no explicit long-range electrostatics. PET-MAD's energies favour large dipoles more than r²SCAN's do, so it probably exaggerates differences between layers. The slab's free faces can set its gap. The melt's height is fixed by an assumed volume for each oxide, which the added thickness mostly repeats.", "note": "This is one small glass. Its step scatters from glass to glass by 0.6 to 1.2 V, depending on the layer, so only the mean of many is a prediction. A state's shares are as the DFT code divides it among the atoms, and another division would give other shares.", "zero_of_the_shifts": "The blank only adds HfO₂ to HfO₂, which should shift nothing, yet its vacuum step lies 0.26 ± 0.05 V from that of the stack with no layer, for an unknown cause. So the zero of these shifts is unsure by about that much, and those from the blank were mostly more negative than the measured ones.", "threshold_shift_of_all_cells_V": {"mean": -1.229, "standard_error": 0.091, "cells": 128, "mean_from_the_stack_with_no_layer": -0.965}, "r2SCAN": {"vacuum_step_hafnia_less_silica_eV": -0.149, "slab_gap_eV": 2.699, "highest_filled_state_shares": {"O": 0.96, "Si": 0.0, "Hf": 0.04, "Ba": 0.0, "V": 0.0}, "lowest_empty_state_shares": {"O": 0.29, "Si": 0.0, "Hf": 0.04, "Ba": 0.01, "V": 0.66}, "threshold_shift_V": -1.706, "largest_force_left_eV_per_angstrom": 0.074, "dopants": {"Ba": {"effective_coordination_number": 6.06, "oxygen_bond_angstrom": 2.721, "share_of_its_oxygens_on_Si": 0.27, "share_of_its_oxygens_on_Hf": 0.63}, "V": {"effective_coordination_number": 3.87, "oxygen_bond_angstrom": 1.704, "share_of_its_oxygens_on_Si": 0.0, "share_of_its_oxygens_on_Hf": 0.5}}, "Si_O_Si_bridges": 47, "oxygens_on_one_Si": 3, "O_O_bonds": 0}, "structure_from_the_learned_potentials": {"cell_angstrom": [10.5, 10.5, 30.0], "elements": "O O O O O O O O O O Si O O Si O Si O Si Si Si O O Si O Si Si O O O O O O O O O Si Si Si Si O O O O Si Si Si Si O O O O O O Si O Si Si Si O Si Si O O O Si O O O O O O O Hf O O Hf O O O Hf Hf O Hf O Hf Hf Hf Hf O Hf O O Hf O O O Hf Hf Hf O O O O O O O O O O O O Hf Hf O Hf Hf O O O Hf O O Hf O O O O O Hf O O O O O O Hf O O Hf O O O O Hf O Ba V Ba O Ba O Ba V O O O O O Ba Ba O O O", "tags": "0000001010011001100101110011100000010111111100110101001010111010101111111112112222111122112121221122222111122212112212111111212121221221221122221111111111111111111", "positions_angstrom": [[5.554, 1.892, 6.368], [6.562, 4.452, 5.86], [10.26, 9.547, 7.806], [0.335, 1.472, 8.924], [4.855, 10.169, 7.733], [3.696, 0.195, 5.392], [8.277, 4.018, 12.359], [0.95, 10.071, 5.479], [0.349, 8.303, 12.38], [6.982, 8.707, 7.834], [5.445, 3.518, 6.662], [2.881, 7.754, 13.674], [4.491, 1.036, 11.666], [2.313, 3.588, 6.296], [0.058, 5.784, 8.071], [3.382, 7.111, 9.536], [0.36, 4.423, 13.012], [0.138, 5.9, 6.457], [1.889, 1.726, 8.528], [3.809, 7.636, 12.404], [4.656, 7.613, 8.638], [1.873, 7.132, 8.999], [9.279, 4.856, 13.383], [8.066, 3.767, 9.689], [2.177, 0.62, 5.852], [10.296, 10.442, 9.134], [4.625, 3.563, 11.328], [1.892, 10.405, 12.811], [7.904, 1.679, 11.356], [8.821, 9.131, 5.775], [3.919, 3.954, 6.204], [5.776, 3.847, 8.252], [0.394, 7.495, 6.107], [2.238, 0.575, 7.46], [6.264, 9.827, 5.592], [5.406, 10.145, 11.614], [7.304, 8.705, 6.22], [3.548, 2.289, 11.136], [0.621, 6.196, 9.51], [8.993, 4.387, 14.882], [8.81, 10.448, 9.81], [6.26, 5.443, 10.35], [3.262, 7.948, 10.918], [0.915, 3.836, 11.58], [7.601, 5.665, 6.302], [6.919, 4.729, 9.056], [8.371, 10.463, 11.437], [4.773, 9.0, 12.635], [7.612, 5.646, 7.925], [3.72, 5.56, 9.873], [9.173, 5.46, 5.856], [9.756, 0.207, 12.338], [2.057, 3.175, 7.843], [10.387, 9.056, 6.263], [0.799, 9.888, 10.326], [5.102, 0.3, 6.248], [4.801, 5.17, 10.992], [5.566, 8.991, 8.598], [1.19, 4.996, 10.481], [0.639, 9.867, 11.978], [8.611, 3.065, 11.041], [7.103, 7.134, 5.765], [4.643, 6.206, 12.257], [1.957, 2.213, 5.43], [9.519, 7.567, 11.815], [1.336, 4.87, 5.946], [5.637, 9.565, 10.124], [8.371, 8.676, 11.615], [2.237, 2.916, 11.913], [9.934, 6.87, 10.384], [2.994, 1.775, 9.723], [6.841, 10.393, 12.319], [5.072, 5.974, 19.368], [7.962, 9.895, 20.336], [10.072, 0.665, 19.533], [1.34, 7.21, 23.076], [8.853, 4.357, 19.973], [1.887, 10.475, 15.876], [8.34, 5.844, 24.552], [10.09, 4.545, 24.18], [4.843, 1.961, 23.079], [4.843, 5.841, 24.548], [2.113, 4.166, 18.771], [8.426, 2.069, 21.049], [3.146, 9.91, 14.394], [10.192, 2.726, 20.122], [6.588, 9.794, 24.178], [6.593, 4.548, 24.179], [1.349, 1.959, 21.022], [6.204, 8.942, 19.924], [6.589, 8.321, 22.786], [4.413, 0.862, 14.518], [1.34, 1.959, 23.08], [9.631, 0.493, 16.892], [1.339, 8.65, 24.601], [8.338, 0.592, 24.555], [9.999, 5.906, 20.448], [8.337, 0.342, 18.436], [10.088, 9.795, 24.179], [3.091, 3.071, 22.794], [10.091, 3.071, 22.792], [8.337, 8.651, 24.598], [4.844, 3.401, 24.605], [2.25, 0.762, 18.482], [3.056, 6.031, 19.041], [2.783, 4.05, 16.708], [6.067, 4.409, 19.833], [4.837, 0.592, 24.551], [10.09, 8.321, 22.789], [3.09, 8.322, 22.789], [0.372, 3.132, 18.208], [8.34, 7.209, 23.073], [2.736, 8.199, 20.083], [1.064, 7.303, 20.891], [4.839, 7.21, 23.074], [3.092, 4.545, 24.181], [4.953, 1.757, 20.944], [1.341, 5.84, 24.549], [9.071, 6.429, 12.936], [6.636, 2.67, 20.422], [9.792, 8.876, 18.66], [10.233, 6.137, 18.289], [0.945, 10.088, 17.648], [8.254, 7.243, 16.7], [8.341, 3.402, 24.605], [8.789, 7.484, 20.923], [10.088, 5.792, 22.593], [3.365, 2.877, 19.336], [8.34, 1.958, 23.08], [0.947, 4.458, 20.393], [1.34, 3.399, 24.608], [3.083, 0.543, 22.594], [5.594, 2.936, 16.341], [3.09, 5.794, 22.594], [10.086, 0.543, 22.595], [3.008, 1.036, 20.352], [4.84, 8.649, 24.602], [6.588, 0.543, 22.594], [9.983, 9.383, 20.788], [2.172, 8.525, 18.234], [1.337, 0.591, 24.553], [6.592, 5.793, 22.591], [6.593, 3.072, 22.791], [3.089, 9.796, 24.179], [4.346, 8.848, 15.695], [7.917, 4.579, 17.476], [4.519, 4.238, 16.267], [0.559, 2.461, 15.622], [0.298, 8.125, 16.327], [4.524, 0.654, 17.242], [1.554, 9.765, 20.648], [6.104, 2.526, 13.653], [9.712, 7.557, 17.455], [6.464, 7.274, 18.94], [4.593, 4.755, 14.711], [5.152, 5.512, 17.278], [4.27, 9.781, 19.873], [6.622, 9.805, 18.104], [2.681, 6.955, 16.208], [6.629, 8.47, 15.028], [10.222, 2.931, 11.001], [7.304, 2.04, 18.616], [4.68, 7.42, 20.805]]}, "structure_after_r2SCAN": {"cell_angstrom": [10.5, 10.5, 30.0], "elements": "O O O O O O O O O O Si O O Si O Si O Si Si Si O O Si O Si Si O O O O O O O O O Si Si Si Si O O O O Si Si Si Si O O O O O O Si O Si Si Si O Si Si O O O Si O O O O O O O Hf O O Hf O O O Hf Hf O Hf O Hf Hf Hf Hf O Hf O O Hf O O O Hf Hf Hf O O O O O O O O O O O O Hf Hf O Hf Hf O O O Hf O O Hf O O O O O Hf O O O O O O Hf O O Hf O O O O Hf O Ba V Ba O Ba O Ba V O O O O O Ba Ba O O O", "tags": "0000001010011001100101110011100000010111111100110101001010111010101111111112112222111122112121221122222111122212112212111111212121221221221122221111111111111111111", "positions_angstrom": [[5.554, 1.892, 6.368], [6.562, 4.452, 5.86], [10.26, 9.547, 7.806], [0.335, 1.472, 8.924], [4.855, 10.169, 7.733], [3.696, 0.195, 5.392], [8.405, 4.143, 12.216], [0.95, 10.071, 5.479], [0.475, 8.35, 12.362], [6.982, 8.707, 7.834], [5.445, 3.518, 6.662], [2.954, 7.828, 13.589], [4.603, 1.074, 11.564], [2.313, 3.588, 6.296], [0.058, 5.784, 8.071], [3.381, 7.123, 9.514], [0.471, 4.482, 12.935], [0.138, 5.9, 6.457], [1.889, 1.726, 8.528], [3.884, 7.692, 12.332], [4.656, 7.613, 8.638], [1.89, 7.169, 8.938], [9.393, 4.908, 13.296], [8.071, 3.735, 9.626], [2.177, 0.62, 5.852], [10.296, 10.442, 9.134], [4.688, 3.583, 11.242], [2.054, 10.473, 12.667], [8.07, 1.734, 11.381], [8.821, 9.131, 5.775], [3.919, 3.954, 6.204], [5.776, 3.847, 8.252], [0.394, 7.495, 6.107], [2.238, 0.575, 7.46], [6.264, 9.827, 5.592], [5.504, 10.185, 11.568], [7.304, 8.705, 6.22], [3.618, 2.306, 11.085], [0.65, 6.243, 9.484], [9.094, 4.343, 14.748], [8.824, 10.46, 9.814], [6.295, 5.474, 10.335], [3.273, 7.987, 10.872], [1.017, 3.891, 11.513], [7.601, 5.665, 6.302], [6.919, 4.729, 9.056], [8.476, 10.498, 11.452], [4.865, 9.034, 12.553], [7.612, 5.646, 7.925], [3.742, 5.574, 9.839], [9.173, 5.46, 5.856], [9.891, 0.252, 12.314], [2.057, 3.175, 7.843], [10.387, 9.056, 6.263], [0.838, 9.876, 10.273], [5.102, 0.3, 6.248], [4.827, 5.197, 10.957], [5.566, 8.991, 8.598], [1.271, 5.063, 10.432], [0.764, 9.902, 11.928], [8.723, 3.12, 10.968], [7.103, 7.134, 5.765], [4.681, 6.257, 12.189], [1.957, 2.213, 5.43], [9.631, 7.625, 11.827], [1.336, 4.87, 5.946], [5.722, 9.568, 10.098], [8.483, 8.734, 11.661], [2.323, 2.966, 11.864], [9.992, 6.924, 10.382], [3.006, 1.766, 9.704], [6.936, 10.452, 12.263], [5.312, 5.937, 18.987], [8.228, 9.79, 20.008], [10.37, 0.568, 19.165], [1.615, 7.104, 22.724], [9.097, 4.266, 19.68], [2.025, 10.579, 15.664], [8.614, 5.739, 24.2], [10.365, 4.44, 23.829], [5.117, 1.855, 22.728], [5.117, 5.736, 24.197], [2.357, 4.114, 18.449], [8.7, 1.952, 20.687], [3.318, 9.957, 14.282], [10.47, 2.636, 19.805], [6.863, 9.688, 23.826], [6.867, 4.443, 23.827], [1.615, 1.867, 20.687], [6.458, 8.864, 19.608], [6.863, 8.216, 22.435], [4.619, 0.886, 14.364], [1.614, 1.854, 22.729], [9.797, 0.426, 16.592], [1.613, 8.544, 24.25], [8.613, 0.486, 24.204], [10.27, 5.817, 20.105], [8.559, 0.292, 18.154], [10.363, 9.69, 23.828], [3.366, 2.965, 22.443], [10.365, 2.966, 22.441], [8.612, 8.545, 24.247], [5.118, 3.296, 24.254], [2.551, 0.71, 18.211], [3.291, 6.004, 18.715], [3.042, 4.027, 16.402], [6.316, 4.359, 19.359], [5.111, 0.486, 24.199], [10.365, 8.215, 22.437], [3.365, 8.217, 22.437], [0.642, 3.045, 17.893], [8.614, 7.104, 22.722], [2.996, 8.128, 19.765], [1.319, 7.224, 20.551], [5.114, 7.104, 22.723], [3.366, 4.44, 23.83], [5.255, 1.725, 20.59], [1.615, 5.735, 24.198], [9.2, 6.494, 12.947], [6.927, 2.678, 20.107], [10.045, 8.782, 18.36], [10.581, 6.064, 17.963], [1.162, 10.091, 17.452], [8.542, 7.129, 16.429], [8.616, 3.297, 24.254], [9.042, 7.369, 20.583], [10.362, 5.687, 22.242], [3.617, 2.852, 19.027], [8.615, 1.853, 22.729], [1.206, 4.364, 20.084], [1.614, 3.293, 24.257], [3.357, 0.438, 22.243], [5.878, 3.017, 16.105], [3.365, 5.689, 22.243], [10.36, 0.437, 22.244], [3.299, 0.986, 20.05], [5.114, 8.544, 24.25], [6.862, 0.438, 22.243], [10.256, 9.277, 20.476], [2.372, 8.493, 17.946], [1.612, 0.485, 24.202], [6.866, 5.688, 22.24], [6.867, 2.966, 22.44], [3.363, 9.691, 23.828], [4.458, 8.895, 15.583], [8.128, 4.544, 17.205], [4.751, 4.262, 15.931], [0.709, 2.378, 15.325], [0.53, 8.104, 15.994], [4.821, 0.754, 17.035], [1.806, 9.681, 20.327], [6.325, 2.536, 13.475], [10.008, 7.486, 17.145], [6.71, 7.228, 18.573], [4.798, 4.62, 14.33], [5.355, 5.624, 16.85], [4.536, 9.711, 19.57], [6.872, 9.739, 17.753], [2.863, 6.91, 15.997], [6.811, 8.51, 15.126], [10.331, 2.999, 10.904], [7.512, 1.976, 18.302], [4.967, 7.338, 20.466]]}, "run_times": ["melt and quench of 2 cells with the learned potential PET-MAD, 64 runs (163 atoms): 2,195 to 5,053 s each on 4 vCPUs (AMD EPYC, Intel Xeon).", "r²SCAN relaxation, 128 runs (163 atoms): 127 to 901 s each on 16 vCPUs (AMD EPYC, Intel Xeon).", "HSE06 single point, 4 runs (163 atoms): 440 to 866 s each on 16 vCPUs (AMD EPYC, Intel Xeon)."]}